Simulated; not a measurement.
{"formula": "BiMgO3", "space_group": "R3", "property": "Seebeck coefficient against doping and temperature", "of": {"carriers": "holes"}, "method": {"name": "Boltzmann equation at a constant relaxation time, on HSE06's bands with spin–orbit coupling, as our own script fitted them to its levels and r²SCAN's", "program": "The DFT code and BoltzTraP2 26.3.1", "known_error": "In our only tests with gaps over 1 eV in r²SCAN, on three oxides and TiCoSb, whose gaps reach 2.2 eV, it fell short of all 14 measured coefficients, typically by a third."}, "notes": ["BoltzTraP2 interpolated the bands from 196 k-points that symmetry leaves distinct, and misses further points near the edges by about 1 meV.", "Each mass is that of one parabolic band with as many holes and the same conductivity or Seebeck coefficient.", "The values without an axis are for grains of all orientations side by side.", "While one sign of carrier conducts, the coefficient depends on how the relaxation time changes with energy, and not on its length. The second set of values has scattering in proportion to the density of states, which in doped crystals missed measurements by more, nearly always falling short, and sometimes had the wrong sign.", "Doping only moves the Fermi level in the static crystal's bands, which is crude at 10²¹ per cm³. Phonon drag and polarons are left out, and whether the crystal can be so doped or so heated isn't calculated.", "The remaining notes are on the crystal's structure and ground state.", "The gap in r²SCAN is typically 20 to 30% too narrow, by our tests."], "caution": "Some of these results are doubtful; see the notes after them.", "values": {"net_doping_per_cm3": [1e+18, 1e+19, 1e+20, 1e+21], "seebeck_coefficient_microvolt_per_K": {"300 K": [694, 496, 297, 105], "600 K": [752, 554, 355, 158], "900 K": [783, 585, 387, 188]}, "seebeck_coefficient_with_scattering_by_density_of_states_microvolt_per_K": {"300 K": [684, 486, 288, 90], "600 K": [732, 534, 335, 135], "900 K": [777, 578, 380, 187]}, "seebeck_coefficient_by_axis_microvolt_per_K": {"a": {"300 K": [707, 509, 311, 119], "600 K": [767, 569, 370, 172], "900 K": [796, 598, 399, 200]}, "c": {"300 K": [685, 487, 288, 94], "600 K": [739, 541, 342, 145], "900 K": [771, 573, 374, 176]}}, "conductivity_over_relaxation_time_1e18_per_ohm_m_s": {"300 K": [0.01, 0.1, 1.0, 9.9], "600 K": [0.0092, 0.092, 0.91, 8.6], "900 K": [0.0076, 0.076, 0.75, 6.9]}, "conductivity_over_relaxation_time_by_axis_1e18_per_ohm_m_s": {"a": {"300 K": [0.0062, 0.062, 0.62, 6.7], "600 K": [0.0063, 0.063, 0.63, 6.2], "900 K": [0.0055, 0.055, 0.55, 5.2]}, "c": {"300 K": [0.018, 0.18, 1.8, 16], "600 K": [0.015, 0.15, 1.5, 13], "900 K": [0.012, 0.12, 1.2, 10]}}, "fermi_level_below_the_valence_band_top_eV": {"300 K": [-0.16, -0.1, -0.03, 0.06], "600 K": [-0.35, -0.23, -0.11, 0.03], "900 K": [-0.57, -0.39, -0.21, -0.01]}, "conductivity_mass_in_electron_masses": {"300 K": [2.7, 2.7, 2.8, 2.8], "600 K": [3.1, 3.1, 3.1, 3.3], "900 K": [3.7, 3.7, 3.7, 4.1]}, "seebeck_mass_in_electron_masses": {"300 K": [4.7, 4.7, 4.6, 3.8], "600 K": [3.7, 3.7, 3.7, 3.3], "900 K": [3.1, 3.1, 3.1, 2.9]}, "highest_power_factor_over_relaxation_time_1e10_W_per_m_K2_s": {"300 K": 13, "600 K": 22, "900 K": 25}, "doping_at_that_power_factor_per_cm3": {"300 K": 4e+20, "600 K": 8e+20, "900 K": 1e+21}, "seebeck_coefficient_at_that_power_factor_microvolt_per_K": {"300 K": 170, "600 K": 181, "900 K": 188}, "gap_of_these_bands_eV": 1.97}, "structure": {"cell": {"a": 5.542, "c": 14.216}, "sites": [["Bi", "3a", 0, 0, 0], ["Bi", "3a", 0, 0, 0.2738], ["Mg", "3a", 0, 0, 0.4829], ["Mg", "3a", 0, 0, 0.7745], ["O", "9b", 0.017, 0.313, 0.8731], ["O", "9b", 0.0289, 0.6151, 0.0435]], "relaxed_in": "r²SCAN", "starting_structure": "a calculated one from the Alexandria database"}, "ground_state": {"method": "r²SCAN", "program": "dft", "energy_above_hull_meV_per_atom": 76, "magnetic_order": "none"}, "notes_on_the_results": {"notes": ["The bands are r²SCAN's, corrected by a fit to HSE06's own levels at 54 k-points. Near the edges the fit misses a point that is left out of it by about 1 meV, on average.", "The bands have a gap of 1.97 eV, against a gap of 1.25 eV in r²SCAN with spin–orbit coupling.", "Within 0.3 eV of their top, the valence bands have maxima at a point near k = (0.17, 0.02, 1.5) (one valley). Here k is in the reciprocal axes of the conventional cell. Valleys with a barrier of under 15 meV between them count as one.", "The highest power factor is sought among the dopings of 10¹⁷ to 10²¹ per cm³ that give the coefficient the carriers' own sign, and leave the Fermi level within 0.5 eV of the gap. At 900 K it is still rising at one of those limits."]}, "run_times": {"this_property": ["r²SCAN+SOC single point with band energies, 3 runs (10 atoms, 4×4×4 k-mesh): from 13 s (bands at 60 k-points) to 17 s (bands at 88 k-points) on 16 vCPUs (AMD EPYC), summing to 46 s.", "r²SCAN+SOC single point with band energies (10 atoms, 4×4×4 k-mesh, bands at 6 k-points): 11 s on 4 vCPUs (AMD EPYC).", "Gaussian-process model of a hybrid's correction to the bands, 3 runs: 1 s each on 4 vCPUs (AMD EPYC), summing to 3 s.", "HSE06+SOC single point with band energies, 2 runs (10 atoms, 3×3×3 k-mesh, light settings): 93 s (bands at 28 k-points) and 95 s (bands at 20 k-points) on 16 vCPUs (AMD EPYC).", "BoltzTraP2, band interpolation and Boltzmann transport (10 atoms, 4 bands, 196 irreducible k-points): 6 s on 4 vCPUs (AMD EPYC).", "BoltzTraP2, band interpolation and search for valleys (10 atoms, 4 bands, 196 irreducible k-points): 3 s on 4 vCPUs (AMD EPYC).", "Together these used 64 vCPU-minutes."]}}